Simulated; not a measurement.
{"formula": "MgGeP", "space_group": "R-3m", "property": "relaxed structure and formation energy", "method": {"name": "r²SCAN", "program": "dft", "known_error": "On compounds other than oxides and halides in our tests, it missed measured formation enthalpies by 0.06 eV per atom and volumes by 1.6% on average. Its competing phases and elements may have used one too. Put on one zero, their energies agreed within 0.13 meV per atom in nine of ten, but about one magnetic run in fifty ended in another state."}, "notes": ["A learned potential took the relaxation's first steps, and DFT finished it. No distortion of lower symmetry was looked for, except any that an order of spins or orbitals brings, so the crystal may be unstable against one.", "The hull is built from a list of measured and predicted phases of these elements, in the same method. Most of those were relaxed by a learned potential and then loosely by DFT, which in a few left the potential's cell as it was.", "The states at the Fermi level are averaged over about 0.1 eV.", "The formation energy is relative to hcp Mg, diamond Ge and black P (measured enthalpies usually start from red P or else from white P, which lies higher).", "Our list of phases has no other structure of this formula, so none was compared."], "values": {"formation_energy_eV_per_atom": -0.383, "energy_above_hull_meV_per_atom": 96, "cohesive_energy_eV_per_atom": 3.37, "band_gap_eV": 0.0, "states_at_fermi_level_per_eV_per_atom": 0.04, "unenhanced_sommerfeld_coefficient_mJ_per_K2_per_mol_of_atoms": 0.1, "density_g_per_cm3": 3.14, "volume_Å3_per_atom": 22.53, "magnetic_order": "none", "dimensions_of_bonding": 3, "is_polar": false, "nearest_neighbours_Å": {"Ge–P": 2.33, "Mg–P": 2.5}, "neighbours": {"Mg": "4 P (3 at 2.50 and 1 at 2.71 Å) [MgP₄ tetrahedron, angles 101 to 116°]", "Ge": "1 P at 2.33 Å and 3 Ge at 2.58 Å", "P": "1 Ge at 2.33 Å and 4 Mg (3 at 2.50 and 1 at 2.71 Å) [PGeMg₄ trigonal bipyramid]"}, "shortest_distances_of_other_pairs_Å": {"Mg–Mg": 3.31, "Mg–Ge": 3.73}, "lowest_mixture_of_other_formulas": [{"formula": "Mg3P2", "space_group": "Ia-3", "share_of_atoms": 0.5, "formation_energy_eV_per_atom": -0.824, "structure_is_from": "the Materials Project"}, {"formula": "Ge", "share_of_atoms": 0.333}, {"formula": "MgP4", "space_group": "P2_1/c", "share_of_atoms": 0.167, "formation_energy_eV_per_atom": -0.399, "structure_is_from": "the Materials Project"}], "energy_above_that_mixture_meV_per_atom": 96}, "structure": {"cell": {"a": 4.255, "c": 25.859}, "sites": [["Mg", "6c", 0, 0, 0.1237], ["Ge", "6c", 0, 0, 0.3184], ["P", "6c", 0, 0, 0.2284]], "relaxed_in": "r²SCAN", "before_relaxation": {"source": "a calculated one from the Alexandria database", "space_group": "R-3m", "cell": {"a": 4.294, "c": 26.053}, "sites": [["Mg", "6c", 0, 0, 0.1232], ["Ge", "6c", 0, 0, 0.3184], ["P", "6c", 0, 0, 0.2281]]}}, "notes_on_the_results": {"notes": ["Through its 4 P, Mg shares edges with 3 Mg, and corners with 6 Mg (Mg–P–Mg 116°). That count leaves out Ge.", "No moments survive from a start with parallel spins.", "It has no gap, as the valence and conduction bands overlap, by at least 0.40 eV."]}, "run_times": {"relaxation_and_ground_state": ["The learned potential PET-MAD, first guess at the structure, which DFT may not use (6 atoms): 15 s on 4 vCPUs (AMD EPYC).", "r²SCAN single point, 4 runs (6 atoms): from 7 s (81 k-points, spin-polarised) to 12 s (722 k-points) on 4 vCPUs (AMD EPYC), summing to 36 s.", "r²SCAN relaxation (6 atoms, 338 k-points, 5 steps): 14 s on 4 vCPUs (AMD EPYC).", "r²SCAN single point with band energies, 2 runs (6 atoms, 392 k-points): 11 s (bands at 6 k-points) and 17 s (bands at 180 k-points) on 4 vCPUs (AMD EPYC).", "r²SCAN single point with band energies (6 atoms, 392 k-points, bands at 610 k-points): 10 s on 16 vCPUs (AMD EPYC).", "Together these used 8.9 vCPU-minutes."]}}